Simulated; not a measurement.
{"formula": "La2Pd3Al4Si", "space_group": "P-4m2", "property": "Bader charges", "method": {"name": "r²SCAN, with Bader's analysis of the density", "program": "our DFT code", "known_error": "In our tests on over 100 crystals, our DFT code's and VASP's mean charges of an element differed by 0.01 e in the median, and by about 0.3 e at most, in perchlorates, where our DFT code's match a calculation with all the electrons."}, "notes": ["Sites are numbered by element in the order of the structure's list, and are given only where an element's atoms differ by 0.05 e or more.", "A Bader charge is not an oxidation state: in a salt it's usually smaller, and in an alloy it also counts how the atoms share the space.", "Our own script averages the atoms' charges, and gives any maximum of the density on a bond between two like atoms of a non-metal or metalloid to those atoms.", "Electrons between the atoms, as in an electride, count as an atom's unless the density has a maximum there."], "structure": {"cell": {"a": 4.359, "c": 10.337}, "sites": [["La", "2g", 0, 0.5, 0.2467], ["Pd", "1a", 0, 0, 0], ["Pd", "2g", 0, 0.5, 0.6269], ["Al", "1c", 0.5, 0.5, 0.5], ["Al", "1d", 0, 0, 0.5], ["Al", "2g", 0, 0.5, 0.8673], ["Si", "1b", 0.5, 0.5, 0]], "relaxed_in": "r²SCAN", "starting_structure": "a calculated one from the Alexandria database"}, "values": {"mean_charges_e": {"La": 1.53, "Pd": -2.36, "Al": 1.4, "Si": -1.58}, "charges_of_unlike_sites_e": {"Pd1": -1.7, "Pd2": -2.69}, "mean_basin_volumes_Å3": {"La": 22.0, "Pd": 29.0, "Al": 9.9, "Si": 25.5}}, "ground_state": {"method": "r²SCAN", "program": "our DFT code", "energy_above_hull_meV_per_atom": 91, "magnetic_order": "none"}, "run_times": {"this_property": ["Our DFT code, r²SCAN single point with Bader charges (10 atoms, 432 k-points): 46 s on 4 vCPUs (Intel Xeon)."]}}